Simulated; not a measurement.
{"formula": "MgNi2AsO6", "space_group": "P1", "property": "band gap and magnetic moments under pressure", "method": {"name": "r²SCAN+U (U = 2.4 eV on Ni), from cells of slightly less and more volume with the shape and atoms relaxed, at 0 K", "program": "dft", "known_error": "In our tests of r²SCAN on nine mostly stiff crystals without moments, the gap's dE/d ln V was on average 1.0 eV from the measured one and its dE/dP 7 meV per GPa, though a soft crystal's error per GPa can be many times that, and those tests say nothing of a magnet's slopes."}, "notes": ["The remaining notes are on the crystal's structure and ground state.", "In our tests on oxides of divalent Mn or Ni, the gap in r²SCAN with a U was mostly too narrow, by up to 1.8 eV.", "r²SCAN+U can choose the wrong magnetic order, or give one to a crystal that really has none."], "caution": "Some of these results are doubtful; see the notes after them.", "structure": {"cell": {"a": 4.877, "b": 4.923, "c": 5.313, "alpha": 62.86, "beta": 89.86, "gamma": 61.36}, "sites": [["Mg", "1a", 0, 0, 0], ["Ni", "1a", 0.2855, 0.4315, 0.8617], ["Ni", "1a", 0.7953, 0.4058, 0.3982], ["As", "1a", 0.4813, 0.0283, 0.4575], ["O", "1a", 0.0995, 0.4917, 0.203], ["O", "1a", 0.2298, 0.9185, 0.6738], ["O", "1a", 0.4013, 0.9211, 0.191], ["O", "1a", 0.5911, 0.1984, 0.6601], ["O", "1a", 0.6886, 0.2201, 0.1991], ["O", "1a", 0.8517, 0.5664, 0.6527]], "relaxed_in": "r²SCAN+U (U = 2.4 eV on Ni)", "starting_structure": "a calculated one from the Alexandria database"}, "values": {"gap_slope_with_pressure_meV_per_GPa": 2.1, "gap_slope_with_log_volume_eV": -0.4, "least_direct_gap_slope_with_log_volume_eV": -0.63, "log_moment_slope_with_log_volume": 0.48, "hydrostatic_bulk_modulus_GPa": 187}, "ground_state": {"method": "r²SCAN+U", "program": "dft", "energy_above_hull_meV_per_atom": 47, "band_gap_eV": 0.8, "magnetic_order": "antiferromagnetic"}, "notes_on_the_results": {"notes": ["With 2% less and more volume (steps of 0.02 in ln V), and the shape and atoms relaxed, in the same magnetic order, the pressure changes by +3.92 and −3.56 GPa, which is a bulk modulus of 187 GPa. Each 1% of volume changes a by 0.29%, b by 0.30% and c by 0.35%, and the angles too.", "The r²SCAN+U gap changes by +7 meV when squeezed and by −9 meV when stretched, so dE/d ln V is −0.40 eV and dE/dP is 2.1 meV per GPa.", "The least direct gap changes by +12 meV when squeezed and by −14 meV when stretched, so its dE/d ln V is −0.63 eV and its dE/dP is 3.4 meV per GPa.", "The integral of the spin density's size, which is 0.32 μB per atom, changes by −0.92% when squeezed and by +0.98% when stretched, so d ln m/d ln V is 0.48.", "A slope of under 1 eV in the volume is within the method's error, so even its sign is unsure."]}, "run_times": {"this_property": ["r²SCAN+U relaxation in a fixed cell, 9 runs (20 atoms, 200 k-points, spin-polarised): from 59 s (2 steps) to 1.9 min (6 steps) on 16 vCPUs (AMD EPYC), summing to 13 min.", "r²SCAN+U single point with band energies, 3 runs (20 atoms, 200 k-points, bands at 75 k-points, spin-polarised): 39 to 49 s each on 16 vCPUs (AMD EPYC), summing to 2.2 min.", "Together these used 4.1 vCPU-hours."]}}